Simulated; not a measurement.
{"formula": "InTeI", "space_group": "P2_1/c", "property": "spin–orbit splittings at the band edges", "method": {"name": "r²SCAN with spin–orbit coupling", "program": "dft", "known_error": "In our tests on 11 semiconductors with no atom heavier than tellurium, r²SCAN's split-off energies were typically 5% under the measured ones (in Carrier and Wei, arXiv:cond-mat/0403409), while its gaps are usually too narrow, and its spin splittings have had only one test against measurement (Sakano et al., arXiv:1205.3005)."}, "notes": ["The bands, and so the gap, were made self-consistent with spin–orbit coupling, with no atom moved.", "The crystal has an inversion, which with time reversal keeps every level twofold, so no band's spins are split.", "The remaining notes are on the crystal's structure and ground state.", "The gap in r²SCAN+rVV10 is typically 20 to 30% too narrow, by our tests.", "With spin–orbit coupling a gap in r²SCAN+rVV10 is usually too narrow, so it needn't be nearer the real one than the gap without."], "caution": "Some of these results are doubtful; see the notes after them.", "values": {"r²SCAN_gap_without_the_coupling_eV": 1.98, "r²SCAN_gap_with_the_coupling_eV": 1.71, "valence_top_at": "Γ", "conduction_bottom_at": "Γ", "valence_spin_splitting_meV": 0, "valence_spin_splitting_coefficient_α_eV_Å": 0, "conduction_spin_splitting_meV": 0, "conduction_spin_splitting_coefficient_α_eV_Å": 0}, "structure": {"cell": {"a": 8.061, "b": 7.739, "c": 8.412, "beta": 116.94}, "sites": [["In", "4e", 0.0327, 0.1957, 0.3874], ["Te", "4e", 0.1921, 0.6384, 0.9348], ["I", "4e", 0.3362, 0.1101, 0.1004]], "relaxed_in": "r²SCAN+rVV10", "starting_structure": "a measured one from the Crystallography Open Database"}, "ground_state": {"method": "r²SCAN+rVV10", "program": "dft", "energy_above_hull_meV_per_atom": 0, "magnetic_order": "none"}, "notes_on_the_results": {"notes": ["Without the coupling, the valence edge at Γ has three levels within 191 meV. With it, the second pair of levels there lies 123 meV lower than the first, and the third 409 meV lower. The closest fit to one threefold level has a split-off energy of 319 meV. That doesn't count as a value, since without the coupling another level lies only 19 meV beyond them, and may be among those pairs.", "Without the coupling, the conduction edge isn't a threefold level that lies clear of the other bands, so it gets no split-off energy."]}, "run_times": {"this_property": ["r²SCAN single point, 2 runs (12 atoms): 13 s (3×3×3 k-mesh) and 25 s (90 k-points) on 4 vCPUs (AMD EPYC).", "r²SCAN single point with band energies (12 atoms, 3×3×3 k-mesh, bands at 73 k-points): 16 s on 16 vCPUs (AMD EPYC).", "r²SCAN single point with band energies (12 atoms, 3×3×3 k-mesh, bands at 5 k-points): 14 s on 4 vCPUs (AMD EPYC).", "r²SCAN+SOC single point with band energies (12 atoms, 3×3×3 k-mesh, with a search for the band edges over many further k-points): 25 s on 16 vCPUs (AMD EPYC).", "Together these used 14 vCPU-minutes."]}}